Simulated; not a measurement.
{"formula": "Y2RuB6", "space_group": "Pbam", "property": "Bader charges", "method": {"name": "r²SCAN, with Bader's analysis of the density", "program": "our DFT code", "known_error": "In our tests on over 100 crystals, our DFT code's and VASP's mean charges of an element differed by 0.01 e in the median, and by about 0.3 e at most, in perchlorates, where our DFT code's match a calculation with all the electrons."}, "notes": ["Sites are numbered by element in the order of the structure's list, and are given only where an element's atoms differ by 0.05 e or more.", "A Bader charge is not an oxidation state: in a salt it's usually smaller, and in an alloy it also counts how the atoms share the space.", "Our own script averages the atoms' charges, and gives any maximum of the density on a bond between two like atoms of a non-metal or metalloid to those atoms.", "Electrons between the atoms, as in an electride, count as an atom's unless the density has a maximum there."], "values": {"mean_charges_e": {"Y": 1.75, "Ru": -0.04, "B": -0.58}, "charges_of_unlike_sites_e": {"Y1": 1.68, "Y2": 1.82, "B1": -0.54, "B2": -0.48, "B3": -0.88, "B4": -0.49, "B5": -0.55, "B6": -0.52}, "mean_basin_volumes_Å3": {"Y": 12.5, "Ru": 15.0, "B": 9.4}}, "structure": {"cell": {"a": 9.147, "b": 11.514, "c": 3.66}, "sites": [["Y", "4g", 0.056, 0.1271, 0], ["Y", "4g", 0.177, 0.414, 0], ["Ru", "4g", 0.1379, 0.6788, 0], ["B", "4h", 0.0157, 0.2871, 0.5], ["B", "4h", 0.0539, 0.5676, 0.5], ["B", "4h", 0.112, 0.969, 0.5], ["B", "4h", 0.1324, 0.8142, 0.5], ["B", "4h", 0.2096, 0.2331, 0.5], ["B", "4h", 0.2471, 0.5802, 0.5]], "relaxed_in": "r²SCAN", "starting_structure": "a calculated one from the Materials Project"}, "ground_state": {"method": "r²SCAN", "program": "our DFT code", "energy_above_hull_meV_per_atom": 0, "magnetic_order": "none"}, "run_times": {"this_property": ["Our DFT code, r²SCAN single point with Bader charges (36 atoms, 240 k-points): 30 s on 16 vCPUs (AMD EPYC)."]}}